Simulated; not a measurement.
{"formula": "Al2TiBr8", "space_group": "Pnnm", "property": "altermagnetism and spin splitting", "method": {"name": "r²SCAN+U+rVV10 (U = 1.4 eV on Ti)", "program": "dft", "known_error": "Its classing of a given order agreed with a second analysis for all 137 antiferromagnets in our tests, so it is as sure as the calculated order and structure."}, "notes": ["The remaining notes are on the crystal's structure and ground state.", "In our tests on five chlorides and bromides, the gap in r²SCAN with a U was up to 1.5 eV too narrow.", "r²SCAN+U+rVV10 can choose the wrong magnetic order, or give one to a crystal that really has none."], "structure": {"cell": {"a": 6.307, "b": 13.264, "c": 8.048}, "sites": [["Al", "4g", 0.3974, 0.1786, 0], ["Ti", "2a", 0, 0, 0], ["Br", "4g", 0.2323, 0.8247, 0], ["Br", "4g", 0.2803, 0.3398, 0], ["Br", "8h", 0.2376, 0.5874, 0.2747]], "relaxed_in": "r²SCAN+U+rVV10 (U = 1.4 eV on Ti)", "starting_structure": "a measured one from the Crystallography Open Database"}, "values": {"is_altermagnet": false, "largest_spin_moment_within_a_sphere_μB": 1.63, "best_other_order_less_best_altermagnet_meV_per_magnetic_atom": -1.6}, "ground_state": {"method": "r²SCAN+U+rVV10", "program": "dft", "energy_above_hull_meV_per_atom": 0, "magnetic_order": "antiferromagnetic"}, "notes_on_the_results": {"notes": ["In the calculated order, spins are opposed in all of the Ti–Ti pairs at 6.31 Å and in all at 8.05 Å. The real crystal's pattern can be another.", "It isn't an altermagnet, since a translation takes one spin's atoms to the other's, which makes the two spins' bands the same at every k-point. Of the orders that were searched, the best altermagnet lies 1.6 meV per Ti higher. That compares the best order of each sort on the structure and k-points of the search's rougher runs, and so leaves out what each gains by relaxing.", "The remaining notes are on the crystal's structure and ground state.", "The crystal's relaxation began in space group Pnn2 with 22 atoms in the primitive cell, and ended within 0.03 Å of the higher symmetry of space group Pnnm."]}}